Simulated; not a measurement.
{"material": "amorphous W₅₁B₃₆Zr₁₃", "nominal_atomic_percent": {"B": 36.0, "W": 51.0, "Zr": 13.0}, "how_its_cells_were_made": "The learned potential PET-MAD-S 1.6 cooled 6 melts of about 100 atoms (starting temperature 4500 K) at 120 K/ps, with its pressure corrected to DFT's, to 45% of their starting temperature, and then to 300 K in a few ps. VASP, in r²SCAN at one k-point, without spin, then relaxed each glass's atoms and volume at 0 K. So fast a quench leaves more disorder than a real glass has, and the composition may really crystallise or unmix.", "cell": "Number 6 of 6. One cell's values scatter about the glass's.", "atoms_in_the_cell": {"B": 36, "W": 51, "Zr": 13}, "structure": {"method": "A learned potential's quench, relaxed in r²SCAN by VASP.", "cubic_cell_side_angstrom": 11.036, "positions_angstrom": {"B": [[7.45, 5.47, 1.75], [7.38, 1.03, 10.52], [10.4, 9.04, 2.34], [2.13, 7.41, 4.86], [0.69, 2.05, 0.82], [5.23, 1.84, 3.27], [10.11, 9.49, 9.96], [8.34, 0.39, 2.79], [1.18, 1.52, 8.42], [4.06, 2.91, 6.16], [4.1, 6.3, 10.86], [1.27, 7.8, 9.19], [9.83, 3.73, 9.06], [7.57, 7.37, 8.2], [0.31, 6.13, 1.69], [2.52, 4.62, 8.58], [3.26, 9.75, 2.52], [7.91, 8.46, 6.94], [6.57, 0.51, 8.96], [1.69, 9.9, 1.6], [10.34, 9.73, 3.88], [10.85, 2.6, 2.19], [10.52, 1.57, 9.12], [7.65, 6.08, 0.06], [4.4, 5.53, 4.13], [4.36, 8.57, 8.68], [2.42, 2.2, 0.31], [7.76, 3.53, 1.68], [10.53, 6.83, 6.35], [7.29, 8.89, 1.37], [5.41, 2.41, 4.93], [2.61, 8.85, 8.58], [5.63, 10.63, 6.4], [2.37, 10.33, 6.48], [1.04, 6.18, 5.76], [9.13, 4.06, 7.43]], "W": [[3.51, 4.14, 10.51], [5.94, 7.19, 1.12], [3.82, 8.68, 6.41], [4.0, 0.21, 0.82], [3.5, 3.39, 4.02], [1.27, 8.03, 6.85], [3.94, 5.56, 1.93], [6.34, 9.36, 8.16], [1.7, 6.13, 10.85], [1.44, 4.0, 1.55], [4.27, 2.81, 1.52], [0.92, 3.22, 9.85], [10.53, 2.34, 7.03], [8.06, 5.3, 9.01], [5.81, 7.03, 9.62], [8.29, 9.3, 3.42], [5.79, 1.72, 7.05], [10.51, 4.57, 5.48], [3.25, 6.69, 8.65], [6.59, 6.68, 3.62], [6.15, 10.11, 10.75], [6.41, 8.93, 5.2], [5.63, 9.79, 2.49], [4.14, 7.9, 3.72], [10.05, 5.64, 10.74], [8.87, 7.29, 1.66], [3.07, 2.61, 8.23], [9.71, 9.03, 5.9], [8.87, 2.39, 3.26], [5.22, 1.94, 10.04], [0.62, 2.75, 4.22], [10.66, 0.3, 2.28], [8.75, 10.43, 0.78], [7.81, 2.52, 8.66], [1.98, 1.47, 6.12], [3.03, 5.16, 6.35], [8.0, 10.94, 6.79], [6.85, 0.65, 4.45], [6.73, 1.49, 1.59], [1.89, 7.73, 2.34], [8.17, 8.19, 10.31], [7.87, 2.99, 5.81], [5.73, 4.53, 5.62], [1.72, 5.34, 3.8], [8.89, 0.04, 9.23], [9.76, 0.57, 4.92], [0.1, 8.28, 0.36], [6.23, 3.99, 3.2], [9.88, 7.87, 8.38], [5.73, 6.91, 6.81], [6.41, 4.18, 0.05]], "Zr": [[10.68, 7.27, 4.02], [9.39, 2.48, 0.18], [0.92, 0.13, 10.57], [0.3, 5.43, 8.09], [5.26, 4.37, 8.24], [9.61, 4.82, 2.81], [3.83, 10.95, 8.41], [0.21, 10.52, 7.66], [2.15, 1.2, 2.57], [1.48, 9.78, 4.36], [4.09, 0.11, 4.72], [3.38, 8.64, 0.05], [8.3, 6.13, 6.08]]}}, "density": {"method": "The volume that VASP's r²SCAN gave after the learned potential's quench.", "known_error": "Against 31 measured amorphous metals it was 3% high on average, and its root-mean-square error in a change was 9%.", "g_per_cm3": 13.5}, "resistivity": {"method": "Calculated by the Kubo–Greenwood formula, in r²SCAN without spin, by our plane-wave PAW DFT code, at 500 eV on a shifted 3×3×3 mesh. The formula's delta function is broadened to a half-width of 0.1 eV at 1/e of its height. The conductivity is averaged over the axes. The structure is VASP's relaxed one, with no thermal motion, so the temperature enters only by the Fermi function. Spin–orbit coupling, localisation beyond the cell, and a real sample's impurities, voids and surfaces are left out.", "known_error": "It narrowly missed our bar on 93 measured amorphous metals with under 40% of Mn, Fe and Co. It was about 10% low on average, and the root-mean-square error of the logarithm was 26% (32% among films), against 53% for one constant. By a split made afterwards, the 71 that are based on transition metals give 21% against 28%, with 83% of clearly different pairs in the right order, where our bar is 85%. All ten that measure over 300 µΩ cm came out at 0.4 to 0.7 of that. Only one of the 93 held nitrogen, and none was a boride or phosphide of an early transition metal.", "cautions": ["Some of these results are doubtful; see the notes after them."], "at_300_k_microohm_cm": 188.0, "at_other_broadenings_microohm_cm": {"0.05 eV": 200.0, "0.2 eV": 182.0, "0.4 eV": 173.0}, "notes_on_the_results": {"cautions": ["In this cell, the program found no broadening at which the conductivity is level at 300 K.", "Among the checked alloys that were calculated at 100 to 200 µΩ cm, one constant did as well as this method (22%), so a small difference from another such alloy may not be real."]}}, "density_of_states": {"method": "Our sums over the same levels, in r²SCAN without spin, by our plane-wave PAW DFT code, each broadened by exp(−x²/s²) with s = 0.15 eV, and counting both spins.", "known_error": "It wasn't checked against measurements. A measured Sommerfeld coefficient is larger than the bare one, by the electrons' coupling to vibrations and spins.", "at_the_fermi_level_per_ev_and_atom": 0.43}, "run_times": ["r²SCAN ground state and Kubo–Greenwood sums in our DFT code (100 atoms): 147 s on 16 vCPUs (AMD EPYC)."]}